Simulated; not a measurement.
{"formula": "BaY2S4", "space_group": "Pnma", "property": "Seebeck coefficient against doping and temperature", "of": {"carriers": "electrons"}, "method": {"name": "Boltzmann equation at a constant relaxation time, on r²SCAN's bands with spin–orbit coupling and without rVV10", "program": "The DFT code and BoltzTraP2 26.3.1", "known_error": "In our only tests with gaps over 1 eV in r²SCAN, on three oxides and TiCoSb, whose gaps reach 2.2 eV, it fell short of all 14 measured coefficients, typically by a third. Our checks add no k-points between the lines that a note describes, so a value can occasionally be off by several times what they show, above all where many bands cross near an edge, as in a supercell."}, "notes": ["Each mass is that of one parabolic band with as many electrons and the same conductivity or Seebeck coefficient.", "The values without an axis are for grains of all orientations side by side.", "While one sign of carrier conducts, the coefficient depends on how the relaxation time changes with energy, and not on its length. The second set of values has scattering in proportion to the density of states, which in doped crystals missed measurements by more, nearly always falling short, and sometimes had the wrong sign.", "The highest power factor is sought among the dopings of 10¹⁷ to 10²¹ per cm³ that give the coefficient the carriers' own sign, and leave the Fermi level within 0.5 eV of the gap.", "Doping only moves the Fermi level in the static crystal's bands, which is crude at 10²¹ per cm³. Phonon drag and polarons are left out, and whether the crystal can be so doped or so heated isn't calculated.", "The remaining notes are on the crystal's structure and ground state.", "The gap in r²SCAN+rVV10 is typically 20 to 30% too narrow, by our tests."], "values": {"net_doping_per_cm3": [1e+18, 1e+19, 1e+20, 1e+21], "seebeck_coefficient_microvolt_per_K": {"300 K": [-428, -236, -82, null], "600 K": [-519, -323, -143, null], "900 K": [-572, -374, -186, -57]}, "seebeck_coefficient_with_scattering_by_density_of_states_microvolt_per_K": {"300 K": [-382, -193, -54, null], "600 K": [-470, -275, -101, null], "900 K": [-519, -322, -137, -12]}, "seebeck_coefficient_by_axis_microvolt_per_K": {"a": {"300 K": [-430, -238, -85, null], "600 K": [-520, -324, -140, null], "900 K": [-565, -368, -176, -29]}, "b": {"300 K": [-428, -235, -80, null], "600 K": [-519, -322, -144, null], "900 K": [-575, -378, -192, -67]}, "c": {"300 K": [-428, -236, -83, null], "600 K": [-520, -323, -144, null], "900 K": [-568, -371, -181, null]}}, "conductivity_over_relaxation_time_1e18_per_ohm_m_s": {"300 K": [0.052, 0.52, 5.0, null], "600 K": [0.05, 0.5, 4.9, null], "900 K": [0.048, 0.48, 4.7, 33]}, "conductivity_over_relaxation_time_by_axis_1e18_per_ohm_m_s": {"a": {"300 K": [0.026, 0.26, 2.7, null], "600 K": [0.026, 0.26, 2.6, null], "900 K": [0.025, 0.24, 2.3, 12]}, "b": {"300 K": [0.087, 0.87, 8.3, null], "600 K": [0.084, 0.84, 8.1, null], "900 K": [0.081, 0.8, 7.8, 66]}, "c": {"300 K": [0.043, 0.42, 4.1, null], "600 K": [0.041, 0.41, 4.0, null], "900 K": [0.04, 0.39, 3.8, null]}}, "fermi_level_above_the_conduction_band_bottom_eV": {"300 K": [-0.06, 0.0, 0.12, null], "600 K": [-0.18, -0.06, 0.1, null], "900 K": [-0.32, -0.14, 0.07, 0.49]}, "conductivity_mass_in_electron_masses": {"300 K": [0.54, 0.54, 0.56, null], "600 K": [0.56, 0.56, 0.58, null], "900 K": [0.58, 0.59, 0.6, 0.85]}, "seebeck_mass_in_electron_masses": {"300 K": [0.6, 0.6, 0.62, null], "600 K": [0.61, 0.61, 0.62, null], "900 K": [0.61, 0.61, 0.61, 0.64]}, "highest_power_factor_over_relaxation_time_1e10_W_per_m_K2_s": {"300 K": 3.7, "600 K": 10, "900 K": 17}, "doping_at_that_power_factor_per_cm3": {"300 K": 4e+19, "600 K": 1e+20, "900 K": 2e+20}, "seebeck_coefficient_at_that_power_factor_microvolt_per_K": {"300 K": -129, "600 K": -136, "900 K": -150}, "gap_of_these_bands_eV": 2.12}, "structure": {"cell": {"a": 12.217, "b": 4.031, "c": 14.492}, "sites": [["Ba", "4c", 0.2424, 0.25, 0.1618], ["Y", "4c", 0.0678, 0.25, 0.3916], ["Y", "4c", 0.0788, 0.25, 0.8984], ["S", "4c", 0.0818, 0.25, 0.5774], ["S", "4c", 0.2925, 0.25, 0.8358], ["S", "4c", 0.3748, 0.25, 0.5234], ["S", "4c", 0.478, 0.25, 0.283]], "relaxed_in": "r²SCAN+rVV10", "starting_structure": "a calculated one from the Materials Project"}, "ground_state": {"method": "r²SCAN+rVV10", "program": "dft", "energy_above_hull_meV_per_atom": 0, "magnetic_order": "none"}, "notes_on_the_results": {"notes": ["The bands have a gap of 2.12 eV, against a gap of 2.13 eV without spin–orbit coupling.", "The sums count the calculated bands' states within 1.2 eV of the band edges, with BoltzTraP2's limit on the Fermi function's argument (fd._FD_XMAX) set to 60. For the second set, our script finds the mean squared velocity at each energy in bins of 0.005 meV, on up to eight randomly shifted k-meshes.", "BoltzTraP2 interpolated the bands from 175 k-points that symmetry leaves distinct, and misses further points near the edges by about 3 meV. The crystal's lattice planes lie up to 14.5 Å apart, so each k-point near a band edge was put on a line of 12 across the zone, at right angles to those planes. As a check, the sums were repeated with lines of half as many, and with a Fourier series that is smoother from one line to the next, each time with other random shifts. That changes the given tables of Seebeck coefficients and conductivities by 3% or less, with a coefficient's size taken as at least 86 μV/K and at most 500. Any that it changes by over 5%, or doesn't give, is null, as is an axis's coefficient wherever its conductivity is. So is any mass or power factor that rests on one, or itself changes by over 10%, or whose best doping isn't settled.", "A Seebeck coefficient is also null where the Fermi level would lie over 0.5 eV beyond the gap, which wasn't calculated."]}, "run_times": {"this_property": ["r²SCAN single point (28 atoms, 12 k-points): 11 s on 4 vCPUs (AMD EPYC).", "r²SCAN single point (28 atoms, 81 k-points): 13 s on 16 vCPUs (AMD EPYC).", "r²SCAN single point with band energies (28 atoms, 12 k-points, bands at 45 k-points): 17 s on 16 vCPUs (AMD EPYC).", "r²SCAN single point with band energies (28 atoms, 12 k-points, bands at 4 k-points): 12 s on 4 vCPUs (AMD EPYC).", "r²SCAN+SOC single point with band energies, 3 runs (28 atoms, 12 k-points): from 42 s (bands at 20 k-points) to 96 s (bands at 66 k-points) on 16 vCPUs (AMD EPYC), summing to 3.5 min.", "r²SCAN+SOC single point with band energies (28 atoms, 12 k-points, bands at 77 k-points): 5.1 min on 16 vCPUs (Intel Xeon).", "BoltzTraP2, band interpolation and Boltzmann transport, 3 runs (28 atoms, 28 bands): from 13 s to 18 s (both of those: 175 irreducible k-points) on 4 vCPUs (AMD EPYC), summing to 44 s.", "Together these used 2.5 vCPU-hours."]}}